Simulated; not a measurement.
{"formula": "Y2(CN2)NBr", "space_group": "Cmmm", "property": "spin–orbit splittings at the band edges", "method": {"name": "r²SCAN with spin–orbit coupling", "program": "dft", "known_error": "In our tests on 11 semiconductors with no atom heavier than tellurium, r²SCAN's split-off energies were typically 5% under the measured ones (in Carrier and Wei, arXiv:cond-mat/0403409), while its gaps are usually too narrow, and its spin splittings have had only one test against measurement (Sakano et al., arXiv:1205.3005)."}, "notes": ["The bands, and so the gap, were made self-consistent with spin–orbit coupling, with no atom moved.", "The crystal has an inversion, which with time reversal keeps every level twofold, so no band's spins are split.", "Coordinates of k are in the reciprocal axes of the conventional cell.", "The remaining notes are on the crystal's structure and ground state.", "The gap in r²SCAN is typically 20 to 30% too narrow, by our tests."], "structure": {"cell": {"a": 9.224, "b": 13.118, "c": 3.73}, "sites": [["Y", "4g", 0.2206, 0, 0], ["Y", "4j", 0, 0.3681, 0.5], ["C", "4e", 0.25, 0.25, 0], ["N", "4h", 0.3458, 0, 0.5], ["N", "8p", 0.1689, 0.324, 0], ["Br", "4j", 0, 0.1267, 0.5]], "relaxed_in": "r²SCAN", "starting_structure": "a calculated one, made by putting other elements into a structure from the Materials Project or the Crystallography Open Database and relaxing it with the learned potential PET-OMat"}, "values": {"r²SCAN_gap_without_the_coupling_eV": 2.19, "r²SCAN_gap_with_the_coupling_eV": 2.19, "valence_top_at": "zone-boundary point k = (0, 0, 0.5)", "conduction_bottom_at": "zone-boundary point k = (0, 1, 0)", "valence_spin_splitting_meV": 0, "valence_spin_splitting_coefficient_α_eV_Å": 0, "conduction_spin_splitting_meV": 0, "conduction_spin_splitting_coefficient_α_eV_Å": 0}, "ground_state": {"method": "r²SCAN", "program": "dft", "energy_above_hull_meV_per_atom": 0, "magnetic_order": "none"}, "notes_on_the_results": {"notes": ["Without the coupling, neither edge is a threefold level that lies clear of the other bands, so no split-off energy is given."]}, "run_times": {"this_property": ["r²SCAN+SOC single point with band energies (14 atoms, 40 k-points, with a search for the band edges over many further k-points): 9 s on 16 vCPUs (AMD EPYC)."]}}